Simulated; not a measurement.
{"formula": "NbSe2", "space_group": "P6_3/mmc", "property": "a calculation that gave no result", "of": {"calculation": "magnetocrystalline anisotropy", "settings": {"functional": "r2SCAN", "self-consistent": false}}, "method": {"name": "magnetocrystalline anisotropy, for the crystal as relaxed in r²SCAN+rVV10", "program": "dft"}, "notes": ["The remaining notes are on the crystal's structure and ground state.", "r²SCAN+rVV10 can give a metal moments that are too large, or that the real one lacks, and can choose the wrong order."], "caution": "The crystal's structure or ground state is in some doubt; see the notes after the results.", "structure": {"cell": {"a": 3.472, "c": 12.993}, "sites": [["Nb", "2c", "1/3", "2/3", 0.25], ["Se", "4f", "1/3", "2/3", 0.6216]], "relaxed_in": "r²SCAN+rVV10", "starting_structure": "a calculated one from the Materials Project"}, "ground_state": {"method": "r²SCAN+rVV10", "program": "dft", "energy_above_hull_meV_per_atom": 0, "magnetic_order": "ferromagnetic", "kind_of_order_is_decided_in_this_method": false}, "notes_on_the_results": {"notes": ["The anisotropy is not settled, since the spins' response to spin–orbit coupling could not be solved.", "The remaining notes are on the crystal's structure and ground state.", "The magnetic order is undecided, since the lowest states are too close to rank with confidence."]}, "run_times": {"this_calculation": ["r²SCAN single point with force-theorem magnetic anisotropy, stopped by an error (6 atoms, 363 k-points, spin-polarised): 16 s on 16 vCPUs (Intel Xeon)."]}}